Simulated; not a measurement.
{"material": "amorphous Zr₀.₆Dy₀.₄O₁.₅₄N₀.₁₇ on Ge", "family": "amorphous insulators on silicon, germanium and other cubic channels", "design": {"channel": "Ge", "host": "Zr", "guest": "Dy", "share": 0.4, "nitrogen": 0.1}, "what": "one cell of amorphous Zr₀.₆Dy₀.₄O₁.₅₄N₀.₁₇", "formula": "Dy14Zr21N6O54", "method": "Quenched from the melt with the learned potential PET-MAD, which also gave the vibrations, and relaxed with its cell in r²SCAN (our DFT code). The gap with vibrations is from one snapshot, so its difference from the gap at rest is noisy. A gap is at Γ. It passes over one filled level for every 20 anions, and up to as many empty ones that are spread over fewer than ten atoms. The optical permittivity is from r²SCAN in VASP.", "check_against_measurements": {"summary": "This method failed its check, against internal photoemission from one group on 12 channels and photoemission from seven groups on silicon. Between channels, a change in the insulator's conduction edge over the channel's valence edge was 0.68 eV off (root mean square), where 0.5 was allowed and predicting no change gives 0.70. A change of insulator was 0.69 eV off for electrons, against 0.64, and 0.87 for holes, against 0.92. Without silica, both were about twice as far off as predicting no change. Against internal photoemission, the conduction edges of insulators other than silica lay 0.5 eV too low on silicon, on average, and 0.5 eV too high on germanium. Barriers for holes were 0.7 eV too high on average, and Al₂O₃'s and HfO₂'s on silicon 0.9 to 2.3 eV too high. Nine of the alloy channels weren't compared, SiGe among them. The channel's gap, which the barrier for electrons subtracts, is unchecked, as are the density, the permittivity and the bonds.", "properties": {}}, "known_limit": "Where our DFT code holds a lanthanide's 4f shell in the core, it uses pslibrary's PAW files with an added f projector. That projector was set by agreement with VASP, so a repeat in VASP isn't wholly independent.", "caveats": ["The learned potential treated Dy as Y. DFT has Dy with its 4f shell in the core, so the edges leave out any 4f levels.", "By our own rule, a cell is partly crystallised if its cations' strongest Bragg peak is over half a perfect crystal's. Glassy ones have 0.15 to 0.4 of it, and some lie between.", "The hybrid's gaps of these glasses can miss those of real films by about 2 eV either way. Silica's is 9.9 eV against a measured 8.9 (Afanas'ev and Stesmans, 2000)."], "quench_ps": 13.8, "partly_crystallised": false, "density_g_cm3": 6.61, "optical_permittivity_zz": 4.593, "gap_ev": {"r2scan": 3.583, "hse06": 4.445, "dielectric_dependent_pbe0": 4.932, "dielectric_dependent_pbe0_with_vibrations": 4.542}, "cations": {"Dy": {"anions_around": 6.714, "median_bond_angstrom": 2.313}, "Zr": {"anions_around": 6.333, "median_bond_angstrom": 2.131}}, "largest_force_left_ev_angstrom": 0.019, "structure_from_learned_potential": {"lattice_angstrom": [[10.985, 0.0, 0.0], [0.0, 10.985, 0.0], [0.0, 0.0, 10.985]], "sites_fractional": [["Dy", 0.5539, 0.3963, 0.2178], ["O", 0.3353, 0.1486, 0.3977], ["Zr", 0.0431, 0.3652, 0.8014], ["Dy", 0.1474, 0.5103, 0.306], ["O", 0.6271, 0.8689, 0.9224], ["Dy", 0.6292, 0.8394, 0.3954], ["Dy", 0.2803, 0.3141, 0.0476], ["O", 0.8878, 0.2587, 0.4112], ["O", 0.0091, 0.9521, 0.7932], ["O", 0.7742, 0.56, 0.9643], ["O", 0.015, 0.57, 0.4552], ["O", 0.8663, 0.7795, 0.9621], ["O", 0.0436, 0.8532, 0.5216], ["Zr", 0.3311, 0.5933, 0.0249], ["O", 0.6177, 0.611, 0.7779], ["Zr", 0.9387, 0.8747, 0.3678], ["O", 0.9123, 0.2493, 0.9086], ["Dy", 0.4011, 0.0033, 0.5467], ["O", 0.9591, 0.4923, 0.2318], ["N", 0.5372, 0.0495, 0.0762], ["O", 0.9083, 0.2211, 0.1565], ["Zr", 0.0265, 0.1302, 0.0157], ["O", 0.2351, 0.4607, 0.9022], ["Zr", 0.606, 0.483, 0.9241], ["Zr", 0.797, 0.2128, 0.7437], ["Zr", 0.2683, 0.1921, 0.7495], ["O", 0.6762, 0.342, 0.0541], ["Zr", 0.9985, 0.8455, 0.0807], ["N", 0.8593, 0.7305, 0.7143], ["N", 0.9685, 0.2451, 0.6655], ["O", 0.7072, 0.1014, 0.8719], ["Zr", 0.4181, 0.6154, 0.4784], ["O", 0.6338, 0.2116, 0.2732], ["O", 0.1148, 0.6774, 0.741], ["Dy", 0.7137, 0.7199, 0.0767], ["O", 0.8151, 0.0483, 0.6466], ["N", 0.9477, 0.4964, 0.6965], ["N", 0.2113, 0.3549, 0.6736], ["O", 0.5087, 0.95, 0.7079], ["Zr", 0.9651, 0.3885, 0.5293], ["O", 0.4073, 0.2615, 0.1871], ["O", 0.7867, 0.9696, 0.3622], ["Dy", 0.8672, 0.4107, 0.0742], ["O", 0.3701, 0.6704, 0.6416], ["O", 0.1588, 0.2148, 0.8977], ["Dy", 0.7364, 0.5925, 0.6277], ["O", 0.4517, 0.4523, 0.8145], ["O", 0.3224, 0.7379, 0.1477], ["Zr", 0.5192, 0.323, 0.6967], ["O", 0.1383, 0.2025, 0.1455], ["O", 0.0917, 0.8477, 0.2531], ["O", 0.2297, 0.4843, 0.135], ["Dy", 0.0202, 0.0417, 0.6153], ["O", 0.2531, 0.6569, 0.3887], ["O", 0.4341, 0.2031, 0.8404], ["O", 0.5144, 0.6778, 0.0053], ["O", 0.4273, 0.4442, 0.5858], ["Zr", 0.296, 0.5236, 0.7411], ["O", 0.3648, 0.955, 0.2231], ["Zr", 0.2686, 0.8171, 0.3008], ["O", 0.3804, 0.9134, 0.9182], ["O", 0.1227, 0.9683, 0.0151], ["O", 0.4087, 0.8243, 0.4351], ["O", 0.4584, 0.4566, 0.051], ["Zr", 0.3089, 0.3147, 0.4744], ["Zr", 0.0316, 0.2063, 0.3079], ["O", 0.7969, 0.4715, 0.4739], ["Dy", 0.813, 0.9102, 0.8131], ["Zr", 0.9505, 0.636, 0.8655], ["O", 0.0884, 0.7253, 0.977], ["Dy", 0.7263, 0.1425, 0.0843], ["O", 0.7039, 0.5484, 0.2162], ["Dy", 0.7263, 0.1426, 0.4448], ["Dy", 0.1847, 0.8557, 0.8509], ["O", 0.6638, 0.2458, 0.606], ["O", 0.4038, 0.2027, 0.6095], ["Zr", 0.4675, 0.11, 0.2573], ["N", 0.1283, 0.335, 0.4123], ["O", 0.8752, 0.7592, 0.2158], ["O", 0.5546, 0.0283, 0.4206], ["O", 0.3167, 0.6821, 0.8647], ["O", 0.2257, 0.0319, 0.672], ["O", 0.3885, 0.4496, 0.3651], ["Zr", 0.5296, 0.0379, 0.881], ["O", 0.9996, 0.4766, 0.9453], ["O", 0.8309, 0.7362, 0.4527], ["O", 0.6748, 0.3595, 0.8009], ["Zr", 0.8392, 0.584, 0.3348], ["Zr", 0.0018, 0.6915, 0.5997], ["Dy", 0.4923, 0.7595, 0.8014], ["O", 0.5948, 0.6548, 0.4809], ["O", 0.8886, 0.0038, 0.0543], ["O", 0.5954, 0.8166, 0.2078], ["O", 0.0263, 0.0493, 0.3949], ["Zr", 0.4653, 0.8689, 0.0856]]}, "structure_after_r2scan": {"lattice_angstrom": [[10.683, 0.231, -0.257], [0.231, 10.981, 0.169], [-0.257, 0.169, 11.018]], "sites_fractional": [["Dy", 0.564, 0.4063, 0.226], ["O", 0.3348, 0.1232, 0.3901], ["Zr", 0.0514, 0.3784, 0.8324], ["Dy", 0.1436, 0.5267, 0.3143], ["O", 0.6172, 0.8695, 0.9394], ["Dy", 0.6406, 0.8403, 0.4035], ["Dy", 0.292, 0.3251, 0.0562], ["O", 0.9353, 0.221, 0.4589], ["O", 0.9951, 0.8747, 0.7176], ["O", 0.7659, 0.5752, 0.9618], ["O", 0.0107, 0.5546, 0.4867], ["O", 0.8568, 0.8058, 0.9404], ["O", 0.0628, 0.8336, 0.4883], ["Zr", 0.311, 0.606, 0.0268], ["O", 0.5945, 0.604, 0.776], ["Zr", 0.9481, 0.8773, 0.3409], ["O", 0.9128, 0.2556, 0.926], ["Dy", 0.4088, 0.0071, 0.5532], ["O", 0.9551, 0.511, 0.2469], ["N", 0.5336, 0.0671, 0.0745], ["O", 0.9199, 0.2422, 0.1761], ["Zr", 0.0385, 0.1417, 0.0254], ["O", 0.2246, 0.4724, 0.9101], ["Zr", 0.5921, 0.4869, 0.9258], ["Zr", 0.8142, 0.2261, 0.7518], ["Zr", 0.2214, 0.1907, 0.7311], ["O", 0.6774, 0.3512, 0.0549], ["Zr", 0.9975, 0.8557, 0.0629], ["N", 0.8278, 0.6989, 0.7031], ["N", 0.0262, 0.1966, 0.7041], ["O", 0.7113, 0.1051, 0.8709], ["Zr", 0.4279, 0.6178, 0.4838], ["O", 0.6468, 0.2116, 0.2697], ["O", 0.0821, 0.6217, 0.7386], ["Dy", 0.7135, 0.7308, 0.0743], ["O", 0.8172, 0.0658, 0.6474], ["N", 0.8974, 0.4098, 0.7076], ["N", 0.1738, 0.3815, 0.6807], ["O", 0.5529, 0.9386, 0.7064], ["Zr", 0.0021, 0.3681, 0.5567], ["O", 0.4026, 0.2773, 0.2344], ["O", 0.8079, 0.9802, 0.3959], ["Dy", 0.8635, 0.4304, 0.0906], ["O", 0.3586, 0.6759, 0.6399], ["O", 0.1727, 0.2301, 0.9112], ["Dy", 0.7219, 0.5284, 0.6481], ["O", 0.4344, 0.4373, 0.8231], ["O", 0.3217, 0.7488, 0.1476], ["Zr", 0.4997, 0.3138, 0.7035], ["O", 0.1604, 0.1976, 0.1525], ["O", 0.1005, 0.8489, 0.2256], ["O", 0.2226, 0.4914, 0.144], ["Dy", 0.0144, 0.0307, 0.5827], ["O", 0.2654, 0.6651, 0.3812], ["O", 0.4189, 0.189, 0.8225], ["O", 0.5027, 0.6803, 0.0036], ["O", 0.4116, 0.4462, 0.5883], ["Zr", 0.2797, 0.5314, 0.7375], ["O", 0.3657, 0.9623, 0.2131], ["Zr", 0.2733, 0.8329, 0.3039], ["O", 0.3751, 0.9218, 0.9079], ["O", 0.102, 0.979, 0.9636], ["O", 0.4226, 0.8322, 0.441], ["O", 0.4501, 0.4616, 0.0596], ["Zr", 0.3416, 0.3066, 0.4292], ["Zr", 0.0572, 0.2037, 0.3109], ["O", 0.793, 0.4362, 0.4672], ["Dy", 0.775, 0.9052, 0.7688], ["Zr", 0.9342, 0.6485, 0.8679], ["O", 0.0903, 0.7293, 0.9665], ["Dy", 0.7341, 0.1558, 0.086], ["O", 0.7072, 0.5518, 0.212], ["Dy", 0.7339, 0.159, 0.4552], ["Dy", 0.1791, 0.8602, 0.8263], ["O", 0.6525, 0.254, 0.6102], ["O", 0.3711, 0.2099, 0.598], ["Zr", 0.4772, 0.1059, 0.2596], ["N", 0.1567, 0.3397, 0.404], ["O", 0.8763, 0.7819, 0.1916], ["O", 0.5668, 0.0348, 0.4249], ["O", 0.3024, 0.6895, 0.8563], ["O", 0.2253, 0.0114, 0.6671], ["O", 0.4295, 0.4666, 0.3652], ["Zr", 0.5298, 0.0448, 0.8882], ["O", 0.9916, 0.4917, 0.9602], ["O", 0.8415, 0.7412, 0.4331], ["O", 0.6668, 0.3671, 0.8006], ["Zr", 0.8261, 0.5713, 0.3594], ["Zr", 0.9815, 0.7087, 0.597], ["Dy", 0.4843, 0.7631, 0.8022], ["O", 0.6139, 0.6437, 0.4801], ["O", 0.9055, 0.0241, 0.0888], ["O", 0.5977, 0.8235, 0.213], ["O", 0.0636, 0.0348, 0.3714], ["Zr", 0.4582, 0.8694, 0.0819]]}, "run_times": ["r²SCAN and HSE06 on the channel's crystal in our DFT code (8 atoms): 44 s on 16 vCPUs (Intel Xeon).", "melt, quench and vibrations of the glass with PET-MAD, 6 runs (95 atoms): 856 to 985 s each on 4 vCPUs (Intel Xeon).", "r²SCAN relaxation of the glass in our DFT code, 6 runs (95 atoms): 174 to 399 s each on 16 vCPUs (AMD EPYC, Intel Xeon).", "levels of the glass in our DFT code, once with HSE06 and twice with dielectric-dependent PBE0, 6 runs (95 atoms): 285 to 389 s each on 16 vCPUs (AMD EPYC, Intel Xeon).", "melt and quench of the insulator on the channel with PET-MAD, 10 runs (225 atoms): 520 to 1,247 s each on 16 vCPUs (AMD EPYC, Intel Xeon).", "r²SCAN relaxation of the stack in our DFT code, 10 runs (225 atoms): 283 to 446 s each on 16 vCPUs (AMD EPYC)."]}